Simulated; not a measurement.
{"formula": "V2MoMn3B4", "space_group": "Amm2", "property": "magnetic moments under pressure", "method": {"name": "r²SCAN, from cells of slightly less and more volume with the shape and atoms relaxed, at 0 K", "program": "dft", "known_error": "In our tests of r²SCAN on three strongly magnetic metals, the net moment's fall with pressure was within 12% of the measured one in two of them, but three times too small in YFe₂, and in 29 crystals whose d ln m/d ln V was 1 or more, another meta-GGA found no magnetic order in half, and typically differed by a factor of two in the rest."}, "notes": ["The remaining notes are on the crystal's structure and ground state.", "r²SCAN can give a metal moments that are too large, or that the real one lacks, and can choose the wrong order."], "structure": {"cell": {"a": 3.069, "b": 8.03, "c": 7.887}, "sites": [["V", "4d", 0, 0.1776, 0], ["Mo", "2a", 0, 0, 0.3263], ["Mn", "2a", 0, 0, 0.6813], ["Mn", "4e", 0.5, 0.2471, 0.7519], ["B", "2b", 0.5, 0, 0.1084], ["B", "2b", 0.5, 0, 0.8846], ["B", "4e", 0.5, 0.1135, 0.5105]], "relaxed_in": "r²SCAN", "starting_structure": "a calculated one, made by putting other elements into a structure from the Materials Project or the Crystallography Open Database and relaxing it with the learned potential PET-OMat"}, "values": {"log_moment_slope_with_log_volume": 2.38, "hydrostatic_bulk_modulus_GPa": 228}, "ground_state": {"method": "r²SCAN", "program": "dft", "energy_above_hull_meV_per_atom": 34, "magnetic_order": "ferrimagnetic"}, "notes_on_the_results": {"notes": ["With 2% less and more volume (steps of 0.02 in ln V), and the shape and atoms relaxed, in the same magnetic order, the pressure changes by +4.75 and −4.37 GPa, which is a bulk modulus of 228 GPa. Each 1% of volume changes a by 0.32%, b by 0.34% and c by 0.34%.", "The integral of the spin density's size, which is 0.94 μB per atom, changes by −4.81% when squeezed and by +4.69% when stretched, so d ln m/d ln V is 2.38. The net moment changes by −0.146 and +0.116 μB per formula unit."]}, "run_times": {"this_property": ["r²SCAN relaxation in a fixed cell, 6 runs (10 atoms, 900 k-points, spin-polarised): from 24 s (2 steps) to 59 s (4 steps) on 16 vCPUs (AMD EPYC), summing to 3.8 min."]}}